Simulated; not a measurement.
{"formula": "Fe2CoGe", "space_group": "F-43m", "property": "optical response and colour of a metal", "method": {"name": "r²SCAN", "program": "dft", "known_error": "In our tests on 21 metals, its reflectance near 633 nm missed the measured one by 4 percentage points in the median, but by 19 to 28 in copper, TiN and AuAl₂, and in an earlier test by 38 in VN."}, "notes": ["The spectrum is that of independent particles, without local fields or spin–orbit coupling. The free electrons' damping isn't calculated, but taken as 0.1 eV. The transitions between bands are smeared by 0.1 eV, and their lifetimes, which would smooth peaks and dips, are left out.", "A reflectance is a flat surface's at normal incidence, and the colour is that of its mirror reflection in daylight. They and ε are means over polarisations. The film is free-standing and has that mean ε, and the sunlight is AM1.5G. The sphere is far smaller than the wavelength, and a value for a range is a mean over photon energy. The dip is the lowest clear local minimum from 390 to 750 nm, and its place is only rough.", "These are the figures of the magnetic order that is given, and can change much with that order. The plasma energy and colour can be far off if the moments are false.", "The lowest plasmon is taken as the first energy at which ε₁ rises through zero with an ε₂ under 2, or under 5 if that zero is sharp. The strongest peak of energy loss can lie far higher. Over 8 eV ε₁ often grazes zero, so the plasmon can be many eV wide, and another zero could have counted. Its energy hasn't been tested against measurement.", "The remaining notes are on the crystal's structure and ground state.", "r²SCAN puts the magnetic metals Cr, Fe and Co too low in energy beside many of their compounds, so one that has been made can seem unstable, most of all where that element is among its competing phases.", "r²SCAN can give a metal moments that are too large, or that the real one lacks, and can choose the wrong order."], "values": {"unscreened_plasma_energy_of_free_electrons_eV": 5.95, "lowest_plasmon_eV": 21.69, "interband_onset_eV": null, "reflectance_percent": {"450 nm": 49, "550 nm": 60, "633 nm": 61, "650 nm": 63}, "permittivity_at_633_nm": {"ε1": -4.7, "ε2": 25}, "dip_in_reflectance": {"wavelength_nm": 450, "reflectance_percent": 48}, "interband_ε2": {"0.5 eV": 12, "0.75 eV": 3.6, "1 eV": 6.6, "1.25 eV": 15, "1.5 eV": 24, "2 eV": 24, "3 eV": 15, "5 eV": 6.8}, "plasmonic_quality_−ε1/ε2_at_633_nm": 0.19, "colour_CIELAB": {"L*": 82, "a*": -5, "b*": 8, "C*": 10}, "sunlight_absorbed_by_an_opaque_piece_percent": 41, "daylight_through_a_10_nm_film_percent": 19, "absorption_of_a_small_sphere_in_water_um2_per_um3": {"400 to 700 nm": 15, "700 to 1350 nm": 5.8}, "mean_interband_ε2_from_800_to_2500_nm": 11}, "structure": {"cell": {"a": 5.692}, "sites": [["Fe", "4a", 0, 0, 0], ["Fe", "4c", 0.25, 0.25, 0.25], ["Co", "4b", 0.5, 0.5, 0.5], ["Ge", "4d", 0.75, 0.75, 0.75]], "relaxed_in": "r²SCAN", "starting_structure": "a calculated one from the Materials Cloud three-dimensional crystals database, as copied in the data set Massive Atomic Diversity"}, "ground_state": {"method": "r²SCAN", "program": "dft", "energy_above_hull_meV_per_atom": 47, "magnetic_order": "ferromagnetic"}, "notes_on_the_results": {"notes": ["The mean ε₁ first rises through zero at 1.07 eV, but with an ε₂ of 14 that is too damped to count as a plasmon. The lowest zero that is sharp, or has little loss, is the plasmon at 21.69 eV.", "Up to 8 eV, the mean ε₂ of the transitions between bands has local peaks of 37 at 1.8 eV, 8.6 at 5.4 eV and 8.7 at 6.4 eV. It is already over 1 at 0.3 eV, the lowest energy that is looked at, so no onset is given. A clear window, in which it stays under 1 just above the plasmon, is looked for only where the plasmon lies under 5 eV.", "Between 0.5 and 5 eV, a small sphere of it in water absorbs with its most prominent peak at 4.59 eV, where its cross-section for each volume is 58 μm² per μm³ and ε is −0.22 + 6.9i. The sphere's plasmon needs ε₁ near −3.5 and a small ε₂."]}, "run_times": {"this_property": ["r²SCAN single point with independent-particle optics (4 atoms, 17×17×17 k-mesh, 31 empty bands, spin-polarised): 8.4 min on 4 vCPUs (Intel Xeon)."]}}